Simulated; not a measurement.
{"formula": "Cu3NbTe3S", "space_group": "R3m", "property": "Seebeck coefficient against doping and temperature", "of": {"carriers": "electrons"}, "method": {"name": "Boltzmann equation at a constant relaxation time, on r²SCAN's bands with spin–orbit coupling and without rVV10", "program": "The DFT code and BoltzTraP2 26.3.1", "known_error": "In our tests on 18 doped crystals with gaps under 1 eV in r²SCAN, it missed 76 measured coefficients by 24 μV/K in the median, and nine in ten by under 100."}, "notes": ["BoltzTraP2 interpolated the bands from 159 k-points that symmetry leaves distinct, and misses further points near the edges by about 1 meV.", "Each mass is that of one parabolic band with as many electrons and the same conductivity or Seebeck coefficient. Those are of the electrons alone, and count the undoped crystal's own among them.", "The values without an axis are for grains of all orientations side by side.", "While one sign of carrier conducts, the coefficient depends on how the relaxation time changes with energy, and not on its length. The second set of values has scattering in proportion to the density of states, which in doped crystals missed measurements by more, nearly always falling short, and sometimes had the wrong sign.", "The highest power factor is sought among the dopings of 10¹⁷ to 10²¹ per cm³ that give the coefficient the carriers' own sign, and leave the Fermi level within 0.5 eV of the gap.", "Doping only moves the Fermi level in the static crystal's bands, which is crude at 10²¹ per cm³. Phonon drag and polarons are left out, and whether the crystal can be so doped or so heated isn't calculated.", "The remaining notes are on the crystal's structure and ground state.", "r²SCAN+rVV10 puts Cu's and Ag's filled d levels too high, so such a compound's gap is typically 0.6 to 1.1 eV too narrow, and can close."], "caution": "Some of these results are doubtful; see the notes after them.", "values": {"net_doping_per_cm3": [1e+18, 1e+19, 1e+20, 1e+21], "seebeck_coefficient_microvolt_per_K": {"300 K": [-605, -407, -216, -67], "600 K": [-689, -491, -295, -114], "900 K": [-434, -533, -340, -151]}, "seebeck_coefficient_with_scattering_by_density_of_states_microvolt_per_K": {"300 K": [-552, -355, -168, -27], "600 K": [-632, -437, -241, -62], "900 K": [305, -440, -286, -97]}, "seebeck_coefficient_by_axis_microvolt_per_K": {"a": {"300 K": [-605, -407, -216, -67], "600 K": [-689, -491, -295, -114], "900 K": [-422, -534, -341, -152]}, "c": {"300 K": [-605, -408, -217, -67], "600 K": [-690, -492, -295, -113], "900 K": [-461, -532, -338, -148]}}, "conductivity_over_relaxation_time_1e18_per_ohm_m_s": {"300 K": [0.026, 0.26, 2.5, 22], "600 K": [0.022, 0.22, 2.1, 18], "900 K": [0.024, 0.17, 1.7, 14]}, "conductivity_over_relaxation_time_by_axis_1e18_per_ohm_m_s": {"a": {"300 K": [0.027, 0.27, 2.7, 23], "600 K": [0.023, 0.23, 2.3, 19], "900 K": [0.025, 0.18, 1.8, 15]}, "c": {"300 K": [0.023, 0.23, 2.2, 19], "600 K": [0.019, 0.19, 1.9, 16], "900 K": [0.02, 0.15, 1.5, 13]}}, "undoped_seebeck_coefficient_microvolt_per_K": {"600 K": 322, "900 K": 236}, "undoped_seebeck_coefficient_with_scattering_by_density_of_states_microvolt_per_K": {"600 K": 785, "900 K": 520}, "undoped_seebeck_coefficient_by_axis_microvolt_per_K": {"a": {"600 K": 357, "900 K": 245}, "c": {"600 K": 218, "900 K": 209}}, "undoped_conductivity_over_relaxation_time_1e18_per_ohm_m_s": {"600 K": 0.00052, "900 K": 0.021}, "undoped_conductivity_over_relaxation_time_by_axis_1e18_per_ohm_m_s": {"a": {"600 K": 0.00058, "900 K": 0.023}, "c": {"600 K": 0.00039, "900 K": 0.017}}, "undoped_carriers_of_each_sign_per_cm3": {"600 K": 6800000000000000.0, "900 K": 3.5e+17}, "fermi_level_above_the_conduction_band_bottom_eV": {"300 K": [-0.12, -0.06, 0.01, 0.13], "600 K": [-0.29, -0.18, -0.05, 0.11], "900 K": [-0.49, -0.32, -0.14, 0.07]}, "conductivity_mass_in_electron_masses": {"300 K": [1.1, 1.1, 1.1, 1.3], "600 K": [1.3, 1.3, 1.3, 1.6], "900 K": [1.6, 1.6, 1.7, 2.0]}, "seebeck_mass_in_electron_masses": {"300 K": [2.4, 2.4, 2.4, 2.3], "600 K": [2.3, 2.3, 2.3, 2.1], "900 K": [2.2, 2.2, 2.2, 2.1]}, "highest_power_factor_over_relaxation_time_1e10_W_per_m_K2_s": {"300 K": 13, "600 K": 27, "900 K": 34}, "doping_at_that_power_factor_per_cm3": {"300 K": 3e+20, "600 K": 5e+20, "900 K": 7e+20}, "seebeck_coefficient_at_that_power_factor_microvolt_per_K": {"300 K": -142, "600 K": -171, "900 K": -184}, "gap_of_these_bands_eV": 0.97}, "structure": {"cell": {"a": 8.12, "c": 10.241}, "sites": [["Cu", "9b", 0.1605, 0.8395, 0], ["Nb", "3a", 0, 0, 0.1706], ["Te", "9b", 0.1777, 0.8223, 0.2547], ["S", "3a", 0, 0, 0.9445]], "relaxed_in": "r²SCAN+rVV10", "starting_structure": "a calculated one, made by putting other elements into a structure from the Materials Project or the Crystallography Open Database and relaxing it with the learned potential PET-OMat"}, "ground_state": {"method": "r²SCAN+rVV10", "program": "dft", "energy_above_hull_meV_per_atom": 22, "magnetic_order": "none"}, "notes_on_the_results": {"notes": ["The undoped crystal's own electrons and holes change the coefficient by 10 μV/K or more up to 10¹⁸ per cm³ at 900 K, and the second set's often at heavier doping and lower temperature too. Those values hang on the gap, and on giving electrons and holes the same relaxation time. r²SCAN usually makes a gap too narrow. HSE06 gives these bands a gap of 1.39 eV.", "The bands have a gap of 0.97 eV, against a gap of 1.02 eV without spin–orbit coupling.", "Within 0.3 eV of their bottom, the conduction bands have minima at the zone-boundary point k = (0.5, 0, 0.5) (3 valleys) and at a point near k = (0, 0.62, 0.83) (6 valleys, 0.28 eV higher). Here k is in the reciprocal axes of the conventional cell. Valleys with a barrier of under 15 meV between them count as one.", "The undoped values hang on the gap, and the coefficient above all on the assumption that electrons and holes have the same relaxation time. At 600 K they hold only for a perfect crystal, since a real one's defects can outnumber so few carriers. At 600 K the coefficient can be tens of μV/K off, since the sums count no state over 18 kT from the Fermi level. At 300 K the gap is too wide for the sums to give them."]}, "run_times": {"this_property": ["r²SCAN single point, 2 runs (8 atoms): 12 s (54 k-points) and 13 s (256 k-points) on 4 vCPUs (AMD EPYC).", "r²SCAN single point with band energies, 2 runs (8 atoms, 54 k-points): 17 s (bands at 20 k-points) and 22 s (bands at 50 k-points) on 4 vCPUs (AMD EPYC).", "r²SCAN+SOC single point with band energies, 3 runs (8 atoms, 54 k-points): from 15 s (bands at 33 k-points) to 43 s (bands at 131 k-points) on 16 vCPUs, summing to 76 s.", "BoltzTraP2, band interpolation and Boltzmann transport (8 atoms, 16 bands, 159 irreducible k-points): 6 s on 4 vCPUs (AMD EPYC).", "BoltzTraP2, band interpolation and search for valleys (8 atoms, 16 bands, 159 irreducible k-points): 2 s on 4 vCPUs (AMD EPYC).", "Together these used 25 vCPU-minutes."]}}